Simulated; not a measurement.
{"formula": "RbKZn2AsP", "space_group": "P3m1", "property": "relaxed structure and formation energy", "method": {"name": "r²SCAN+rVV10", "program": "dft"}, "notes": ["A learned potential took the relaxation's first steps, and DFT finished it. No distortion of lower symmetry was looked for, except any that an order of spins or orbitals brings, so the crystal may be unstable against one.", "The hull is built from a list of measured and predicted phases of these elements, in the same method. Most of those were relaxed by a learned potential and then loosely by DFT, which in a few left the potential's cell as it was.", "A label such as Zn1 counts that element's sites, in the structure's order.", "Our list of phases has no other structure of this formula, so none was compared."], "caution": "Some of these results are doubtful; see the notes after them.", "structure": {"cell": {"a": 4.135, "c": 10.421}, "sites": [["Rb", "1a", 0, 0, 0], ["K", "1a", 0, 0, 0.4942], ["Zn", "1b", "1/3", "2/3", 0.2565], ["Zn", "1c", "2/3", "1/3", 0.7376], ["As", "1b", "1/3", "2/3", 0.7385], ["P", "1c", "2/3", "1/3", 0.2559]], "relaxed_in": "r²SCAN+rVV10", "before_relaxation": {"source": "a calculated one from the Open Quantum Materials Database", "space_group": "P3m1", "cell": {"a": 4.191, "c": 10.652}, "sites": [["Rb", "1a", 0, 0, 0], ["K", "1a", 0, 0, 0.4941], ["Zn", "1b", "1/3", "2/3", 0.2539], ["Zn", "1c", "2/3", "1/3", 0.7402], ["As", "1b", "1/3", "2/3", 0.7402], ["P", "1c", "2/3", "1/3", 0.2534]]}}, "values": {"formation_energy_eV_per_atom": -0.566, "energy_above_hull_meV_per_atom": 9, "cohesive_energy_eV_per_atom": 2.52, "band_gap_eV": 0.91, "gap_is_direct": true, "least_direct_gap_eV": 0.91, "density_g_per_cm3": 3.89, "volume_Å3_per_atom": 25.72, "magnetic_order": "none", "dimensions_of_bonding": 3, "is_polar": true, "nearest_neighbours_Å": {"Zn–As": 2.39, "Zn–P": 2.39, "K–Zn": 3.44, "Rb–P": 3.58}, "neighbours": {"Rb": "3 P at 3.58 Å, 6 Zn (3 at 3.58 and 3 at 3.63 Å) and 3 As at 3.62 Å", "K": "6 Zn (3 at 3.44 and 3 at 3.48 Å), 3 P at 3.45 Å, 3 As at 3.49 Å and 6 K at 4.14 Å", "Zn1": "3 P at 2.39 Å and 3 K at 3.44 Å [ZnP₃ trigonal plane]", "Zn2": "3 As at 2.39 Å and 3 K at 3.48 Å [ZnAs₃ trigonal plane]", "As": "3 Zn at 2.39 Å, 3 K at 3.49 Å and 3 Rb at 3.62 Å [AsZn₃K₃Rb₃ tricapped trigonal prism]", "P": "3 Zn at 2.39 Å, 3 K at 3.45 Å and 3 Rb at 3.58 Å [PZn₃K₃Rb₃ tricapped trigonal prism]"}, "lowest_mixture_of_other_formulas": [{"formula": "RbZnAs", "space_group": "P6_3/mmc", "share_of_atoms": 0.5, "formation_energy_eV_per_atom": -0.569, "structure_is_by_analogy": true}, {"formula": "KZnP", "space_group": "P6_3/mmc", "share_of_atoms": 0.5, "formation_energy_eV_per_atom": -0.582, "structure_is_from": "the Materials Project"}], "energy_above_that_mixture_meV_per_atom": 9}, "notes_on_the_results": {"notes": ["Through its 3 P, Zn1 shares corners with 6 Zn (Zn–P–Zn 120°). Through its 3 As, Zn2 shares corners with 6 Zn (Zn–As–Zn 120°). That count leaves out Rb and K.", "The formation energy is relative to bcc Rb, bcc K, hcp Zn, grey As and black P (measured enthalpies usually start from red P or else from white P, which lies higher).", "No moments survive from a start with parallel spins.", "The band gap is direct, at Γ.", "At its size, the gap in r²SCAN+rVV10 is typically 20 to 40% too narrow, by our tests, and can be under half the real one."], "on_the_method": {"known_error": "On compounds with a large volume per atom in our tests, it missed measured formation enthalpies by 0.06 eV per atom and volumes by 1.7% on average. Its competing phases and elements may have used any of our builds. Put on one zero, their energies agreed within 0.13 meV per atom in nine of ten, but about one magnetic run in fifty ended in another state."}}, "run_times": {"relaxation_and_ground_state": ["The learned potential PET-MAD, first guess at the structure, which DFT may not use (6 atoms): 18 s on 4 vCPUs (AMD EPYC).", "r²SCAN+rVV10 single point, 3 runs (6 atoms): from 11 s (243 k-points) to 15 s (400 k-points) on 4 vCPUs (Intel Xeon), summing to 40 s.", "r²SCAN+rVV10 relaxation (6 atoms, 144 k-points, 5 steps): 17 s on 4 vCPUs (Intel Xeon).", "r²SCAN+rVV10 single point with band energies, 2 runs (6 atoms, 144 k-points): 9 s (bands at 4 k-points) and 31 s (bands at 122 k-points) on 4 vCPUs (Intel Xeon).", "Together these used 7.7 vCPU-minutes."]}}